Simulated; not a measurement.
{"material": "amorphous SiO₂/largely crystalline HfO₂ with an oxide layer of 75% P and 25% Al", "family": "dipole layers between amorphous silica and largely crystalline hafnia", "design": {"dopant": "P", "codopant": "Al", "share": 25}, "added_cations_1e14_per_cm2": {"Al": 1.81, "P": 5.44}, "method": "Learned potentials made this structure. NEP89 quenched the two films, and PET-MAD relaxed them, and then, with every mass set to 25 u, melted the middle of the stack at 5000 K, held it at 3200 K for 4.5 ps, cooled it to 1400 K in 9 ps and then to 100 K, and relaxed it. r²SCAN at 500 eV (PAW, Γ point, dipole correction) then relaxed it for up to 12 steps, towards 0.12 eV/Å. Atoms tagged 0 stayed where the potentials put them, and those tagged 2 moved as one body. The undoped stacks' and crystalline oxides' values were calculated beforehand in the DFT code, with the same PAW files. A threshold shift is the vacuum step of a blank, which is the same stack with a layer of HfO₂, less this stack's. In trials with P alone, no chain of bonds joined the silica to the hafnia in 3 of 16 cells. The shift of such a cell is that of two separate faces with the oxide between them, and not of a bonded gate stack.", "check_against_measurements": "This method missed its check: for six elements, differences between mean shifts were 0.32 V off, where 0.25 was allowed and predicting no change gives 0.44. That supports a large change's direction, and not its size. The other quantities are unchecked. Measured with Al alone, in other stacks: +40 mV for each 10¹⁴/cm² (Suarez-Segovia et al., IEEE Electron Device Letters), and +0.12 V for 0.56 nm of its oxide (Zheng et al., IEEE Transactions on Electron Devices, 2022). No measured shift was compared for P.", "limits": "There is no silicon channel, gate metal or fixed charge, and the layer was put at the interface by hand. The potentials have no explicit long-range electrostatics. PET-MAD's energies favour large dipoles more than r²SCAN's do, so it probably exaggerates differences between layers. The slab's free faces can set its gap. The melt's height is fixed by an assumed volume for each oxide, which the added thickness mostly repeats.", "note": "This is one small glass. Its step scatters from glass to glass by 0.6 to 1.2 V, depending on the layer, so only the mean of many is a prediction. A state's shares are as the DFT code divides it among the atoms, and another division would give other shares.", "zero_of_the_shifts": "The blank only adds HfO₂ to HfO₂, which should shift nothing, yet its vacuum step lies 0.26 ± 0.05 V from that of the stack with no layer, for an unknown cause. So the zero of these shifts is unsure by about that much, and those from the blank were mostly more negative than the measured ones.", "threshold_shift_of_all_cells_V": {"mean": -0.291, "standard_error": 0.093, "cells": 126, "mean_from_the_stack_with_no_layer": -0.027}, "r2SCAN": {"vacuum_step_hafnia_less_silica_eV": -1.573, "slab_gap_eV": 4.108, "highest_filled_state_shares": {"Si": 0.04, "O": 0.95, "Hf": 0.0, "Al": 0.01, "P": 0.0}, "lowest_empty_state_shares": {"Si": 0.0, "O": 0.4, "Hf": 0.6, "Al": 0.0, "P": 0.0}, "threshold_shift_V": -0.268, "largest_force_left_eV_per_angstrom": 0.077, "dopants": {"Al": {"effective_coordination_number": 4.44, "oxygen_bond_angstrom": 1.823, "share_of_its_oxygens_on_Si": 0.3, "share_of_its_oxygens_on_Hf": 0.5}, "P": {"effective_coordination_number": 3.93, "oxygen_bond_angstrom": 1.534, "share_of_its_oxygens_on_Si": 0.22, "share_of_its_oxygens_on_Hf": 0.57}}, "Si_O_Si_bridges": 44, "oxygens_on_one_Si": 8, "O_O_bonds": 0}, "structure_from_the_learned_potentials": {"cell_angstrom": [10.5, 10.5, 30.0], "elements": "Si O O O O Si Si O O O Si O Si O O Si Si O Si Si O O O O O O O Si O O Si O O O O O O O Si O Si Si O O Si O Si O O O O Si O O O O Si O O O Si O O Si O O Si O O Si Si Si O O O O Hf O O Hf Hf O O O O O Hf O O O O O Hf O O O Hf O O O O O O Hf O O Hf Hf Hf O O O O O Hf O O Hf Hf Hf O O Hf O O Hf O O O O Hf Hf O O Hf O Hf O Hf Hf O Hf Hf O O Al O O O O Al P O O O O O O O O P O O P P O P O O P", "tags": "11111010010010001101010101001101001111001001101010010010000111100101101111211121121112111212112221221111212212122111111222222121212211222212222211111111111111111111111111", "positions_angstrom": [[8.348, 1.99, 14.646], [7.832, 4.214, 12.258], [2.433, 8.939, 11.467], [7.525, 9.838, 11.822], [9.701, 1.363, 14.009], [1.683, 9.349, 5.997], [9.134, 6.923, 9.637], [3.358, 4.165, 8.593], [4.925, 0.256, 5.755], [8.457, 8.318, 10.037], [9.61, 0.079, 6.182], [5.833, 0.377, 8.222], [4.263, 1.981, 11.49], [0.012, 7.313, 8.874], [5.95, 8.423, 5.425], [5.747, 9.278, 8.492], [8.613, 1.984, 10.018], [2.623, 4.283, 12.66], [7.364, 8.308, 6.27], [6.86, 2.908, 12.207], [2.105, 6.207, 7.841], [1.109, 0.665, 12.382], [8.967, 1.576, 6.004], [7.962, 1.076, 15.946], [4.511, 8.769, 7.546], [5.651, 8.97, 10.085], [7.072, 8.589, 7.853], [4.584, 9.181, 5.952], [9.209, 0.498, 10.221], [3.387, 1.806, 12.791], [1.116, 0.447, 8.302], [5.322, 3.209, 11.857], [8.209, 4.13, 6.694], [3.106, 8.949, 5.274], [0.042, 4.404, 12.455], [1.474, 6.592, 12.038], [7.324, 2.024, 10.944], [5.169, 0.639, 11.359], [8.014, 2.541, 6.926], [8.266, 6.064, 8.594], [9.246, 4.461, 11.501], [0.682, 6.831, 7.469], [0.907, 7.991, 6.391], [10.256, 9.154, 11.633], [5.943, 9.781, 11.482], [1.533, 2.036, 8.287], [8.857, 9.588, 10.94], [8.243, 2.182, 8.498], [1.571, 4.838, 10.213], [2.145, 10.183, 7.309], [6.48, 2.259, 6.518], [1.157, 9.939, 11.328], [10.131, 0.107, 7.739], [10.202, 5.732, 6.813], [7.148, 2.047, 13.572], [7.892, 6.78, 6.1], [8.597, 5.654, 7.044], [3.987, 2.076, 7.327], [8.492, 9.428, 5.862], [9.259, 5.962, 10.91], [1.452, 4.964, 11.862], [3.363, 6.669, 10.134], [9.515, 3.262, 10.427], [5.31, 1.259, 6.959], [0.48, 10.253, 5.303], [3.538, 2.092, 10.026], [3.064, 2.584, 8.525], [1.287, 10.435, 9.808], [3.865, 7.218, 12.748], [2.675, 5.5, 9.16], [2.769, 7.361, 11.508], [0.752, 0.862, 13.945], [3.772, 5.619, 20.965], [2.734, 3.323, 20.234], [2.031, 9.324, 22.912], [10.305, 0.753, 16.797], [5.59, 6.837, 16.724], [7.194, 7.384, 17.515], [9.029, 9.324, 22.911], [3.616, 9.544, 18.701], [2.052, 6.781, 20.586], [3.781, 8.998, 24.725], [0.122, 7.957, 21.147], [5.556, 5.686, 19.033], [0.527, 10.41, 21.052], [2.026, 1.351, 22.711], [0.05, 5.112, 18.166], [0.427, 5.521, 21.055], [4.385, 8.171, 17.542], [5.53, 4.072, 22.911], [5.25, 3.067, 19.498], [9.031, 4.076, 22.914], [5.624, 6.988, 20.587], [3.729, 0.462, 21.049], [3.779, 1.305, 24.665], [0.279, 6.557, 24.675], [3.781, 10.437, 23.194], [8.554, 3.51, 15.19], [7.28, 6.556, 24.67], [2.031, 4.076, 22.909], [7.221, 0.095, 21.091], [7.479, 7.765, 20.096], [2.182, 0.824, 18.762], [5.595, 1.22, 20.49], [0.282, 3.746, 24.724], [5.217, 0.117, 18.903], [5.53, 7.851, 24.301], [0.279, 10.439, 23.195], [7.036, 4.111, 19.385], [7.278, 3.746, 24.726], [0.032, 2.305, 20.503], [0.279, 8.999, 24.724], [9.028, 1.352, 22.714], [3.956, 8.094, 20.238], [3.766, 4.455, 19.074], [7.201, 5.398, 21.075], [0.604, 3.28, 17.742], [8.911, 1.222, 20.443], [9.065, 6.38, 20.618], [9.029, 7.852, 24.301], [9.031, 6.603, 22.717], [3.781, 6.556, 24.673], [5.529, 2.6, 24.3], [5.527, 1.351, 22.714], [0.279, 1.306, 24.667], [1.91, 1.666, 20.608], [7.278, 8.997, 24.725], [3.285, 3.055, 17.342], [5.528, 6.599, 22.717], [7.439, 2.544, 20.546], [9.03, 2.6, 24.3], [2.029, 7.853, 24.304], [7.393, 3.861, 17.404], [9.032, 4.687, 19.398], [0.28, 5.191, 23.202], [5.531, 9.322, 22.908], [3.781, 5.189, 23.199], [7.28, 1.305, 24.671], [1.571, 1.734, 17.069], [7.28, 5.188, 23.199], [2.029, 6.603, 22.72], [2.03, 2.601, 24.296], [7.281, 10.439, 23.197], [3.78, 3.747, 24.724], [8.494, 9.545, 17.213], [8.371, 8.245, 18.465], [8.466, 1.271, 18.411], [5.412, 9.076, 12.87], [2.281, 4.368, 15.415], [5.213, 7.541, 14.818], [2.892, 3.082, 13.892], [8.824, 0.511, 17.135], [4.288, 5.141, 16.886], [2.624, 10.194, 16.549], [3.405, 9.228, 14.312], [1.9, 7.816, 15.847], [9.736, 7.06, 18.793], [1.569, 8.724, 19.426], [6.953, 5.468, 15.582], [9.304, 5.326, 16.604], [3.571, 4.01, 16.108], [2.011, 5.716, 18.851], [1.033, 9.882, 14.63], [2.19, 9.187, 15.451], [8.012, 4.598, 16.191], [9.507, 9.552, 19.49], [4.468, 8.238, 13.732], [4.365, 3.27, 15.03], [1.667, 1.914, 14.801], [0.296, 9.137, 20.196]]}, "structure_after_r2SCAN": {"cell_angstrom": [10.5, 10.5, 30.0], "elements": "Si O O O O Si Si O O O Si O Si O O Si Si O Si Si O O O O O O O Si O O Si O O O O O O O Si O Si Si O O Si O Si O O O O Si O O O O Si O O O Si O O Si O O Si O O Si Si Si O O O O Hf O O Hf Hf O O O O O Hf O O O O O Hf O O O Hf O O O O O O Hf O O Hf Hf Hf O O O O O Hf O O Hf Hf Hf O O Hf O O Hf O O O O Hf Hf O O Hf O Hf O Hf Hf O Hf Hf O O Al O O O O Al P O O O O O O O O P O O P P O P O O P", "tags": "11111010010010001101010101001101001111001001101010010010000111100101101111211121121112111212112221221111212212122111111222222121212211222212222211111111111111111111111111", "positions_angstrom": [[8.422, 1.948, 14.517], [7.799, 4.262, 12.234], [2.486, 8.893, 11.442], [7.574, 9.871, 11.789], [9.743, 1.259, 13.881], [1.683, 9.349, 5.997], [9.115, 6.97, 9.619], [3.358, 4.165, 8.593], [4.925, 0.256, 5.755], [8.488, 8.405, 9.964], [9.61, 0.079, 6.182], [5.833, 0.377, 8.222], [4.293, 1.958, 11.458], [0.012, 7.313, 8.874], [5.95, 8.423, 5.425], [5.747, 9.278, 8.492], [8.641, 2.045, 10.014], [2.597, 4.181, 12.564], [7.364, 8.308, 6.27], [6.859, 2.935, 12.17], [2.105, 6.207, 7.841], [1.188, 0.631, 12.312], [8.967, 1.576, 6.004], [8.032, 1.071, 15.836], [4.511, 8.769, 7.546], [5.67, 8.947, 10.081], [7.072, 8.589, 7.853], [4.584, 9.181, 5.952], [9.289, 0.584, 10.264], [3.437, 1.723, 12.76], [1.116, 0.447, 8.302], [5.313, 3.212, 11.84], [8.209, 4.13, 6.694], [3.106, 8.949, 5.274], [0.011, 4.462, 12.439], [1.556, 6.567, 12.075], [7.329, 2.072, 10.903], [5.227, 0.644, 11.293], [8.014, 2.541, 6.926], [8.266, 6.064, 8.594], [9.213, 4.545, 11.491], [0.682, 6.831, 7.469], [0.907, 7.991, 6.391], [10.291, 9.141, 11.598], [5.995, 9.787, 11.449], [1.533, 2.036, 8.287], [8.909, 9.638, 10.908], [8.243, 2.182, 8.498], [1.53, 4.878, 10.186], [2.145, 10.183, 7.309], [6.48, 2.259, 6.518], [1.209, 9.888, 11.288], [10.131, 0.107, 7.739], [10.202, 5.732, 6.813], [7.181, 2.031, 13.501], [7.892, 6.78, 6.1], [8.597, 5.654, 7.044], [3.987, 2.076, 7.327], [8.492, 9.428, 5.862], [9.215, 6.059, 10.934], [1.439, 4.954, 11.836], [3.406, 6.633, 10.118], [9.49, 3.365, 10.396], [5.31, 1.259, 6.959], [0.48, 10.253, 5.303], [3.542, 2.083, 10.015], [3.064, 2.584, 8.525], [1.33, 10.378, 9.773], [3.999, 7.159, 12.66], [2.675, 5.5, 9.16], [2.835, 7.322, 11.493], [0.802, 0.785, 13.864], [3.972, 5.574, 20.763], [2.967, 3.249, 20.082], [2.223, 9.275, 22.713], [10.394, 0.708, 16.662], [5.782, 6.749, 16.617], [7.42, 7.276, 17.339], [9.221, 9.275, 22.711], [3.808, 9.508, 18.537], [2.24, 6.729, 20.387], [3.973, 8.949, 24.526], [0.3, 7.911, 20.951], [5.748, 5.661, 18.811], [0.716, 10.346, 20.861], [2.218, 1.302, 22.511], [0.237, 5.111, 17.912], [0.614, 5.477, 20.867], [4.604, 8.13, 17.402], [5.722, 4.023, 22.711], [5.464, 3.031, 19.288], [9.223, 4.027, 22.715], [5.818, 6.94, 20.393], [3.927, 0.395, 20.848], [3.972, 1.256, 24.466], [0.471, 6.508, 24.476], [3.974, 10.388, 22.995], [8.729, 3.466, 15.007], [7.472, 6.507, 24.471], [2.223, 4.027, 22.71], [7.402, 0.057, 20.895], [7.668, 7.727, 19.906], [2.341, 0.774, 18.598], [5.785, 1.19, 20.285], [0.475, 3.697, 24.525], [5.407, 0.088, 18.705], [5.722, 7.802, 24.101], [0.471, 10.39, 22.996], [7.25, 4.068, 19.19], [7.471, 3.697, 24.527], [0.226, 2.246, 20.32], [0.471, 8.95, 24.524], [9.22, 1.303, 22.515], [4.149, 8.049, 20.065], [3.958, 4.396, 18.901], [7.388, 5.358, 20.869], [0.721, 3.247, 17.567], [9.1, 1.177, 20.275], [9.265, 6.334, 20.416], [9.221, 7.803, 24.102], [9.223, 6.554, 22.517], [3.973, 6.507, 24.473], [5.721, 2.551, 24.101], [5.72, 1.302, 22.515], [0.472, 1.257, 24.468], [2.1, 1.616, 20.429], [7.47, 8.948, 24.526], [3.402, 2.995, 17.206], [5.72, 6.55, 22.518], [7.648, 2.523, 20.374], [9.222, 2.552, 24.101], [2.221, 7.804, 24.105], [7.584, 3.842, 17.208], [9.233, 4.675, 19.17], [0.472, 5.142, 23.002], [5.723, 9.273, 22.709], [3.973, 5.14, 23.0], [7.473, 1.256, 24.472], [1.672, 1.682, 16.933], [7.473, 5.139, 23.0], [2.221, 6.554, 22.52], [2.222, 2.552, 24.097], [7.473, 10.39, 22.998], [3.972, 3.698, 24.525], [8.563, 9.518, 17.054], [8.557, 8.198, 18.278], [8.568, 1.238, 18.271], [5.465, 9.091, 12.84], [2.366, 4.324, 15.326], [5.331, 7.476, 14.727], [2.918, 3.021, 13.809], [8.91, 0.48, 16.993], [4.429, 5.07, 16.728], [2.719, 10.126, 16.425], [3.446, 9.102, 14.24], [1.911, 7.754, 15.81], [9.945, 7.037, 18.596], [1.762, 8.671, 19.24], [7.101, 5.41, 15.364], [9.472, 5.317, 16.365], [3.678, 3.95, 15.975], [2.2, 5.658, 18.67], [1.092, 9.804, 14.539], [2.24, 9.104, 15.369], [8.181, 4.571, 15.981], [9.705, 9.511, 19.278], [4.564, 8.181, 13.666], [4.434, 3.209, 14.882], [1.701, 1.853, 14.72], [0.482, 9.084, 19.993]]}, "run_times": ["melt and quench of 2 cells with the learned potential PET-MAD, 64 runs (170 atoms): 2,314 to 6,516 s each on 4 vCPUs (AMD EPYC, Intel Xeon).", "r²SCAN relaxation, 128 runs (170 atoms): 113 to 1,440 s each on 16 vCPUs (AMD EPYC, Intel Xeon).", "HSE06 single point, 3 runs (170 atoms): 576 to 967 s each on 16 vCPUs (AMD EPYC, Intel Xeon)."]}